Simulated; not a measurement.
{"formula": "YPS", "space_group": "Pnma", "property": "point defect", "of": {"defect": "As on S's site", "site": ["S", "4c", 0.4867, 0.25, 0.6888]}, "method": {"name": "HSE06 supercell at one k-point, with the atoms held where r²SCAN left them after a search in PBEsol, and corrected for its size", "program": "VASP 6.6.1, with our DFT code for the band gap and the permittivities, and pydefect 0.10.1 for the correction"}, "notes": ["Only the nearest neighbours are listed, so longer bonds may be left out."], "caution": "Some of these results are doubtful; see the notes after them.", "values": {"host_band_gap_eV": 0.9, "stable_charges": [1, 0, -1], "transition_levels": [{"charges": "+1/0", "above_valence_band_eV": 0.14, "below_conduction_band_eV": 0.76}, {"charges": "0/-1", "above_valence_band_eV": 0.55, "below_conduction_band_eV": 0.35}]}, "structure": {"cell": {"a": 5.378, "b": 5.335, "c": 16.744}, "sites": [["Y", "4c", 0.0124, 0.25, 0.147], ["Y", "4c", 0.4855, 0.25, 0.8619], ["P", "8d", 0.2043, 0.5386, 0.9972], ["S", "4c", 0.0089, 0.25, 0.3162], ["S", "4c", 0.4867, 0.25, 0.6888]], "relaxed_in": "r²SCAN", "starting_structure": "a calculated one from the Materials Project"}, "ground_state": {"method": "r²SCAN", "program": "our DFT code", "energy_above_hull_meV_per_atom": 0, "magnetic_order": "none"}, "notes_on_the_results": {"notes": ["Charges from +1 to −1 were calculated, in a supercell of 96 atoms whose images lie 10.8 Å apart. There, at one mean-value k-point, away from Γ, VASP relaxed ten defect structures with PBEsol, and then, with r²SCAN, the best at each charge that the defect held. A relaxation stops, often at its first step in the second functional, once it is predicted to gain under 4 meV more in the first or 8 meV in the second, and that gain is counted. One that runs out of steps may have up to 50 meV left. The size correction (after Kumagai and Oba) uses a static permittivity of 15.5 to 19.5 by axis, from our DFT code's perturbation theory with r²SCAN. That functional gives this crystal a direct gap of only 0.55 eV, so the permittivity is a rough one, from a coarse k-mesh that avoids the points of high symmetry. Of two sites it is on the one that is lowest at a charge of −1, by 0.09 eV in PBEsol. Its other charges were started only there, and on another site its levels may differ.", "VASP then ran HSE06 on four of the defect's structures and on the perfect cell, with the atoms held. Those are the states that were stable in r²SCAN or might become so, and the hybrid hasn't tested any other charge. The valence-band top is the perfect cell's highest level, moved by r²SCAN's step from its k-point to the true top, and the gap of 0.9 eV is HSE06's by our DFT code.", "As the Fermi level rises through the gap, the defect's charge goes from +1 to 0, then −1. (+1/0) lies 0.14 eV above the valence-band top and 0.76 eV below the conduction-band bottom. (0/−1) lies 0.55 eV above the valence-band top and 0.35 eV below the conduction-band bottom.", "Counting from the valence-band top, the study from r²SCAN's energies, in the same gap, has (+1/0) at 0.06 eV; (0/−1) at 0.58 eV.", "At a charge of −1, it has 5 Y at 2.76 to 2.88 Å, where S had 5 Y at 2.76 to 2.90 Å. At a charge of 0, with one unpaired electron and 52% of the atoms' spin on one As, it has 5 Y at 2.78 to 3.17 Å, where S had 5 Y at 2.76 to 2.90 Å. At a charge of +1, it has 1 S at 2.42 Å and 4 Y at 2.78 to 3.06 Å, where S had 5 Y at 2.76 to 2.90 Å (of which 1 Y is now 3.22 Å away), and lies 0.4 Å off the site.", "The remaining notes are on the crystal's structure and ground state.", "At its size, the gap in r²SCAN is typically 20 to 40% too narrow, by our tests, and can be under half the real one."], "on_the_method": {"known_error": "Only two deep acceptors' levels were checked, which were 0.06 and 0.13 eV deeper than measured."}}, "run_times": {"this_property": ["Our DFT code, r²SCAN single point (24 atoms, 18 k-points): 8 s on 4 vCPUs (AMD EPYC 9R45).", "Our DFT code, HSE06 single point with band energies (24 atoms, 36 k-points, bands at 3 k-points): 4.9 min on 32 vCPUs (Intel Xeon).", "Our DFT code, r²SCAN single point with band energies (24 atoms, 36 k-points, bands at 4 k-points): 21 s on 4 vCPUs (Intel Xeon).", "Our DFT code, r²SCAN DFPT permittivity and Born charges with their ground state (24 atoms, 18 k-points): 3.3 min on 16 vCPUs (Intel Xeon).", "Our DFT code, r²SCAN DFPT Γ-point phonons with their ground state (24 atoms, 18 k-points): 28 min on 16 vCPUs (Intel Xeon).", "pydefect, finite-size charge corrections, 33 runs: 2 to 5 s each on 4 vCPUs (AMD EPYC), summing to 1.9 min.", "Its runs, timed or not, include those on the perfect crystal, and the semilocal search for the defect's structures."]}}